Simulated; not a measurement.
{"formula": "BiB2O4F", "space_group": "P3_2", "property": "point defect", "of": {"defect": "F on O's site", "site": ["O", "3a", 0.149, 0.5914, 0.3149]}, "method": {"name": "HSE06 supercell at one k-point, with the atoms held where r²SCAN left them after a search in PBEsol, and corrected for its size", "program": "VASP 6.6.1, with our DFT code for the band gap and the permittivities, and pydefect 0.10.1 for the correction", "known_error": "This sort of defect wasn't checked systematically, but donors' levels deeper than 0.1 eV were 0.3 eV from measured ones on average, and anion vacancies' 0.5 eV."}, "notes": ["A charge more negative than −1 would be unusual for this defect, and isn't counted. Its last electrons may be trapped on the host's atoms beside it.", "Only the nearest neighbours are listed, so longer bonds may be left out.", "In such a compound of Bi, HSE06's gap may be too wide as well as too narrow, and the levels' depths err with it.", "The remaining notes are on the crystal's structure and ground state.", "With spin–orbit coupling a gap in r²SCAN is usually too narrow, so it needn't be nearer the real one than the gap without."], "caution": "Some of these results are doubtful; see the notes after them.", "values": {"host_band_gap_eV": 5.95, "stable_charges": [1, -1], "further_charges_may_be_stable": true, "transition_levels": [{"charges": "+1/-1", "above_valence_band_eV": 4.22, "below_conduction_band_eV": 1.73}]}, "structure": {"cell": {"a": 6.722, "c": 6.47}, "sites": [["Bi", "3a", 0.0393, 0.4331, 0], ["B", "3a", 0.017, 0.3965, 0.4506], ["B", "3a", 0.0237, 0.9035, 0.0018], ["O", "3a", 0.0375, 0.0946, 0.886], ["O", "3a", 0.149, 0.5914, 0.3149], ["O", "3a", 0.1529, 0.3528, 0.6007], ["O", "3a", 0.3108, 0.1089, 0.6404], ["F", "3a", 0.5763, 0.1445, 0.9025]], "relaxed_in": "r²SCAN", "starting_structure": "a measured one from the Crystallography Open Database"}, "ground_state": {"method": "r²SCAN", "program": "our DFT code", "energy_above_hull_meV_per_atom": 0, "magnetic_order": "none"}, "notes_on_the_results": {"notes": ["Charges from +1 to −3 were calculated, in a supercell of 72 atoms whose images lie 9.3 Å apart. There, at one mean-value k-point, away from Γ, VASP relaxed 20 defect structures with PBEsol, and then, with r²SCAN, the best at each charge that the defect held. A relaxation stops, often at its first step in the second functional, once it is predicted to gain under 4 meV more in the first or 8 meV in the second, and that gain is counted. One that runs out of steps may have up to 50 meV left. The size correction (after Kumagai and Oba) uses a static permittivity of 12.3 to 14.9 by axis. Of three sites it is on the one that is lowest at a charge of +1, by 0.40 and 0.62 eV in PBEsol. Its other charges were started only there, and on another site its levels may differ. Of the four sites that O has, only three were calculated.", "VASP then ran HSE06 on five of the defect's structures and on the perfect cell, with the atoms held. Those are the states that were stable in r²SCAN or might become so, and the hybrid hasn't tested any other charge. The valence-band top is the perfect cell's highest level, moved by r²SCAN's step from its k-point to the true top, and the gap of 6.0 eV is HSE06's by our DFT code. These values leave out spin–orbit coupling, which narrows the ground state's gap by 0.91 eV.", "The study in r²SCAN has these doubts. At a charge of −3, but for the move of the conduction-band bottom to HSE06's, electrons are bound hardly more deeply than in the perfect crystal, if at all, and may lie on the host. So that charge isn't counted. Whether a charge more negative than −1 is stable isn't known, since that turns on an energy that this method can't give. The hybrid ran only on its structures, so a level beside a charge of −3 isn't settled here either.", "As the Fermi level rises through the gap, the defect's charge seems to go from +1 to −1, then −3. (+1/−1) lies 4.22 eV above the valence-band top and 1.73 eV below the conduction-band bottom. It takes more than one electron at once (negative U), and there the charge 0 lies 0.48 eV higher. (−1/−3) isn't settled, and came out 5.29 eV above the valence-band top and 0.66 eV below the conduction-band bottom. It takes more than one electron at once (negative U), and there the charge −2 lies 0.30 eV higher.", "Counting from the valence-band top, the study from r²SCAN's energies, in the same gap, has (+1/−1) at 4.29 eV; (−1/−3) at 5.31 eV. Not all of that study's levels are settled.", "At a charge of +1, it has 1 B at 1.51 Å, where O had 1 B at 1.45 Å and 2 Bi at 2.19 to 2.25 Å (of which 2 Bi are now 2.45 to 2.56 Å away). At a charge of −1, it has 1 B at 1.43 Å, where O had 1 B at 1.45 Å and 2 Bi at 2.19 to 2.25 Å (of which 2 Bi are now 2.64 to 3.02 Å away), and lies 1.4 Å off the site, and one F atom has moved 1.0 Å away from the defect's site. At a charge of −3, it has 1 B at 1.49 Å, where O had 1 B at 1.45 Å and 2 Bi at 2.19 to 2.25 Å (of which 2 Bi are now 2.69 to 2.96 Å away), and lies 1.4 Å off the site, and one F atom has moved 1.2 Å towards the defect's site.", "At a charge of −3 at least one starting structure didn't settle, or rearranged the whole cell, and is left out.", "The remaining notes are on the crystal's structure and ground state.", "Without spin–orbit coupling, a wide gap in r²SCAN of an oxide of Bi is typically within about 10% of the measured edge of absorption."]}, "run_times": {"this_property": ["Our DFT code, r²SCAN single point (24 atoms, 4×4×4 k-mesh): 18 s on 4 vCPUs (AMD EPYC).", "Our DFT code, HSE06 single point with band energies (24 atoms, 3×3×3 k-mesh, bands at 4 k-points): 93 s on 16 vCPUs (AMD EPYC).", "Our DFT code, r²SCAN single point with band energies (24 atoms, 96 k-points, bands at 4 k-points): 23 s on 4 vCPUs (AMD EPYC).", "Our DFT code, r²SCAN DFPT Γ-point phonons, permittivity and Born charges with their ground state (24 atoms, 4×4×4 k-mesh, further k-points of its own for the field's response): 48 s on 16 vCPUs (AMD EPYC).", "pydefect, finite-size charge corrections, 27 runs: 2 to 3 s each on 4 vCPUs, summing to 62 s.", "Its runs, timed or not, include those on the perfect crystal, and the semilocal search for the defect's structures."]}}